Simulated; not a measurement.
{"material": "amorphous Ta₅₂Ba₁₉Ti₁₇Zr₁₂ oxide", "nominal_atomic_percent": {"Ba": 6.19, "O": 67.43, "Ta": 16.94, "Ti": 5.54, "Zr": 3.91}, "how_its_cells_were_made": "The learned potential PET-MAD-S 1.6 cooled 6 melts of about 100 atoms (starting temperature 3900 to 4400 K) at 85 to 97 K/ps, with its pressure corrected to DFT's, to 45% of their starting temperature, and then to 300 K in a few ps. VASP, in r²SCAN+rVV10 without spin, then relaxed each glass's atoms and volume at 0 K. Springs kept the hot anions from pairing. So fast a quench leaves more disorder than a real glass has, and the composition may really crystallise or unmix.", "cell": "Number 3 of 6. One cell's values scatter about the glass's.", "atoms_in_the_cell": {"Ba": 6, "O": 66, "Ta": 16, "Ti": 6, "Zr": 4}, "structure": {"method": "A learned potential's quench, last relaxed in r²SCAN+rVV10 by our DFT code.", "cubic_cell_side_angstrom": 11.321, "positions_angstrom": {"Ba": [[3.54, 9.81, 1.06], [2.48, 6.35, 9.48], [9.56, 2.15, 3.28], [5.59, 3.08, 3.04], [1.61, 2.33, 7.35], [6.19, 0.59, 6.8]], "O": [[9.01, 5.49, 5.46], [3.98, 5.23, 7.55], [0.73, 9.02, 4.28], [4.5, 10.18, 10.04], [8.99, 0.68, 7.55], [9.88, 2.23, 0.44], [8.43, 7.87, 5.15], [8.78, 4.62, 2.85], [0.14, 3.92, 5.2], [9.46, 9.44, 3.31], [2.72, 5.17, 0.72], [0.02, 7.1, 9.97], [0.36, 4.73, 8.13], [8.83, 0.06, 1.58], [9.16, 4.03, 9.52], [4.29, 5.47, 3.55], [6.76, 6.48, 3.48], [11.29, 0.02, 2.86], [7.13, 7.75, 8.27], [2.07, 7.72, 2.41], [9.15, 8.86, 9.91], [9.27, 0.25, 10.21], [7.25, 10.37, 8.62], [4.82, 7.55, 9.45], [2.49, 0.25, 8.49], [6.5, 5.17, 1.08], [2.6, 10.42, 5.55], [2.49, 11.02, 3.06], [10.36, 8.64, 0.83], [9.78, 6.34, 7.89], [4.47, 1.4, 5.0], [0.39, 4.55, 10.93], [9.25, 9.08, 7.07], [0.33, 6.54, 5.83], [10.85, 2.01, 9.01], [7.77, 10.86, 5.08], [7.58, 2.73, 4.79], [7.24, 5.59, 7.14], [2.09, 9.03, 10.19], [10.57, 6.82, 3.36], [0.14, 10.88, 0.23], [11.1, 10.3, 8.81], [6.24, 4.77, 9.75], [8.38, 7.26, 1.87], [6.67, 10.8, 11.2], [1.69, 5.45, 3.39], [7.19, 2.85, 7.49], [5.74, 4.48, 5.49], [4.62, 7.35, 1.55], [7.6, 2.15, 9.89], [9.49, 3.51, 6.91], [2.88, 7.19, 5.09], [5.1, 0.23, 2.5], [1.42, 2.11, 11.31], [9.01, 5.95, 10.89], [4.87, 9.56, 4.68], [0.35, 3.44, 2.41], [2.8, 3.12, 2.46], [2.86, 4.03, 5.35], [10.68, 10.97, 5.43], [4.67, 9.76, 7.46], [7.18, 2.44, 1.01], [5.05, 7.17, 6.33], [2.52, 8.48, 7.52], [6.96, 7.97, 0.03], [1.37, 1.62, 4.69]], "Ta": [[3.14, 9.92, 8.74], [3.19, 6.23, 2.21], [10.61, 5.36, 9.67], [1.06, 10.91, 4.46], [1.65, 3.39, 3.97], [4.16, 11.22, 4.01], [7.83, 0.85, 0.12], [9.16, 9.78, 5.13], [8.38, 7.11, 6.96], [3.81, 8.65, 6.05], [8.89, 2.42, 8.36], [11.06, 1.3, 10.76], [9.17, 10.35, 8.56], [8.7, 6.24, 3.57], [0.91, 7.14, 4.11], [4.2, 5.47, 5.57]], "Ti": [[10.76, 5.05, 6.43], [7.63, 3.92, 6.04], [10.23, 10.26, 1.88], [1.49, 3.62, 1.02], [8.83, 7.68, 0.11], [6.45, 6.81, 1.7]], "Zr": [[6.22, 9.1, 9.78], [0.06, 9.12, 10.37], [7.57, 4.09, 10.97], [5.68, 6.1, 8.37]]}}, "density": {"method": "The volume that VASP's r²SCAN+rVV10 gave after the learned potential's quench.", "known_error": "It was 4% from the measured density (root mean square) in 45 oxide glasses and dense films.", "g_per_cm3": 6.21}, "thermal_conductivity": {"method": "Calculated by the harmonic theory of Allen and Feldman, in r²SCAN+rVV10 without spin, by our plane-wave PAW DFT code. That relaxed the cell's atoms again at its volume, to 0.003 eV/Å, and found its force constants by perturbation theory, at 500 eV and Γ. They were interpolated to 4×4×4 wavevectors, with the long-ranged forces of the Born charges. A mode's diffusivity sums its couplings to the others by the heat flux, and we gave that sum's delta function a Gaussian's standard deviation of 1.1 meV, which is four spacings of the lower half of the modes. The modes have Bose–Einstein statistics, and the structure is frozen at every temperature. Anharmonicity, the long free paths of sound waves, any electrons' heat and a film's interfaces are left out.", "known_error": "It usually reads low, and it failed its check on films. For about 55 bulk oxide glasses at room temperature, it gave a median 0.8 of the measured value, and 0.65 to 1.1 for eight in ten. About a quarter of those were measured as diffusivities, which we multiplied by our own heat capacities. For 19 oxide and nitride films the median was 0.8 too, but that range was 0.5 to 1.6, and it predicted the changes between one laboratory's films no better than assuming none. In–Zn and In–Ga–Zn oxides read 0.45 to 0.75, and no oxide of Hf or Zr could be checked. Other temperatures are nearly unchecked, and the cold values can be much lower still, as Si₃N₄'s was at 100 K.", "at_300_k_w_per_m_k": 0.606, "along_x_y_and_z_at_300_k_w_per_m_k": [0.578, 0.626, 0.614], "by_temperature_w_per_m_k": {"100 K": 0.315, "150 K": 0.424, "200 K": 0.504, "250 K": 0.563, "300 K": 0.606, "400 K": 0.662, "500 K": 0.694, "600 K": 0.713}}, "dielectric_response": {"method": "Perturbation theory in r²SCAN+rVV10 by our DFT code, on a shifted 2×2×2 mesh, with the ions' part from the harmonic modes at Γ. One soft mode can dominate that part in a cell.", "known_error": "These weren't themselves checked against measurements. In 356 oxide cells both constants were a median 2% above those of a method in VASP, whose static constant erred by about 25% against measured oxides. That one was 1.6 to 1.8 times too high for five of nine films with much La or Zr, and only 0.4 to 0.6 of the four highest measured constants, those of Nb₂O₅, SrTa₂O₆, LaLuO₃ and a bismuth borate.", "electronic_dielectric_constant": 4.0, "static_dielectric_constant": 19.3, "mean_born_charges_e": {"Ba": 2.91, "O": -2.39, "Ta": 5.76, "Ti": 4.71, "Zr": 5.06}}, "run_times": ["r²SCAN+rVV10 relaxation, perturbation theory with a field and Allen–Feldman sums in our DFT code (98 atoms): 648 s on 16 vCPUs (AMD EPYC)."]}